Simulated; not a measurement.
{"formula": "CrFeRuSi", "space_group": "F-43m", "property": "altermagnetism and spin splitting", "method": {"name": "r²SCAN", "program": "dft", "known_error": "Its classing of a given order agreed with a second analysis for all 137 antiferromagnets in our tests, so it is as sure as the calculated order and structure."}, "notes": ["These values belong to the calculated collinear order, which may well not be the real one, and another order would have others.", "The remaining notes are on the crystal's structure and ground state.", "r²SCAN puts the magnetic metals Cr, Fe and Co too low in energy beside many of their compounds, so one that has been made can seem unstable, most of all where that element is among its competing phases.", "In an intermetallic compound, boride, carbide or silicide of a transition metal, the gap in r²SCAN can be too wide as well as too narrow.", "r²SCAN can choose the wrong magnetic order, or give one to a crystal that really has none."], "values": {"is_altermagnet": false, "largest_spin_moment_within_a_sphere_μB": 2.06}, "structure": {"cell": {"a": 5.739}, "sites": [["Cr", "4a", 0, 0, 0], ["Fe", "4c", 0.25, 0.25, 0.25], ["Ru", "4d", 0.75, 0.75, 0.75], ["Si", "4b", 0.5, 0.5, 0.5]], "relaxed_in": "r²SCAN", "starting_structure": "a calculated one from the Open Quantum Materials Database"}, "ground_state": {"method": "r²SCAN", "program": "dft", "energy_above_hull_meV_per_atom": 99, "magnetic_order": "antiferromagnetic"}, "notes_on_the_results": {"notes": ["In the calculated order, spins are opposed in 1/4 of the Cr–Fe pairs at 2.48 Å. The real crystal's pattern can be another.", "It isn't an altermagnet, since a translation takes one spin's atoms to the other's, which makes the two spins' bands the same at every k-point. None of the orders that were searched is one."]}}